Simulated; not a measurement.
{"formula": "Ti3Co4In", "space_group": "P4/mmm", "property": "relaxed structure and formation energy", "method": {"name": "r²SCAN", "program": "dft", "known_error": "On magnetic metals in our tests, it missed measured formation enthalpies by 0.08 eV per atom and volumes by 2% on average. Its competing phases and elements may have used any of our builds. Put on one zero, their energies agreed within 0.13 meV per atom in nine of ten, but about one magnetic run in fifty ended in another state."}, "notes": ["A learned potential took the relaxation's first steps, and DFT finished it. No distortion of lower symmetry was looked for, except any that an order of spins or orbitals brings, so the crystal may be unstable against one.", "The hull is built from a list of measured and predicted phases of these elements, in the same method. Most of those were relaxed by a learned potential and then loosely by DFT, which in a few left the potential's cell as it was.", "In our tests the cohesive energies of 22 transition metals missed by 0.4 eV per atom on average, and a compound carries its elements' errors in proportion.", "The states at the Fermi level are averaged over about 0.1 eV.", "A label such as Ti1 counts that element's sites, in the structure's order.", "The formation energy is relative to ω-Ti (lower in r²SCAN than its usual form), ferromagnetic fcc Co (lower in r²SCAN than its usual form) and tetragonal In.", "r²SCAN puts the magnetic metals Cr, Fe and Co too low in energy beside many of their compounds, so one that has been made can seem unstable, most of all where that element is among its competing phases. In our tests, the formation energies of CoSb, Co₂P, Zr₂Co, HfCo₂, FeGe, FeSi and Cr₃Si lay about 0.1 to 0.2 eV per atom above measured ones, but those of Pt's alloys with Cr or Fe (CrPt₃, FePt, FePt₃ and Fe₃Pt) lay about as far below.", "r²SCAN can give a metal moments that are too large, or that the real one lacks, and can choose the wrong order."], "values": {"formation_energy_eV_per_atom": -0.341, "energy_above_hull_meV_per_atom": 17, "cohesive_energy_eV_per_atom": 4.76, "band_gap_eV": 0.0, "states_at_fermi_level_per_eV_per_atom": 0.35, "unenhanced_sommerfeld_coefficient_mJ_per_K2_per_mol_of_atoms": 0.81, "density_g_per_cm3": 7.5, "volume_Å3_per_atom": 13.67, "magnetic_order": "ferromagnetic", "kind_of_order_is_decided_in_this_method": true, "net_moment_μB_per_formula_unit": 3.0, "dimensions_of_bonding": 3, "is_polar": false, "nearest_neighbours_Å": {"Ti–Co": 2.55, "Co–In": 2.67}, "neighbours": {"Ti1": "8 Co at 2.55 Å and 6 Ti (4 at 3.00 and 2 at 3.03 Å)", "Ti2": "8 Co at 2.67 Å, 4 In at 3.00 Å and 2 Ti at 3.03 Å", "Ti3": "8 Co at 2.55 Å, 4 Ti at 3.00 Å and 2 In at 3.03 Å", "Co": "6 Ti (4 at 2.55 and 2 at 2.67 Å), 2 In at 2.67 Å and 5 Co (1 at 2.83 and 4 at 3.00 Å)", "In": "8 Co at 2.67 Å and 6 Ti (4 at 3.00 and 2 at 3.03 Å)"}, "lowest_mixture_of_other_formulas": [{"formula": "Ti5Co6In", "space_group": "Cmmm", "share_of_atoms": 0.75, "formation_energy_eV_per_atom": -0.371, "structure_is_from": "Alexandria"}, {"formula": "Co2TiIn", "space_group": "Fm-3m", "share_of_atoms": 0.25, "formation_energy_eV_per_atom": -0.266, "structure_is_from": "the Materials Project"}], "energy_above_that_mixture_meV_per_atom": 4}, "structure": {"cell": {"a": 4.245, "c": 6.069}, "sites": [["Ti", "1a", 0, 0, 0], ["Ti", "1b", 0, 0, 0.5], ["Ti", "1c", 0.5, 0.5, 0], ["Co", "4i", 0, 0.5, 0.2331], ["In", "1d", 0.5, 0.5, 0.5]], "relaxed_in": "r²SCAN", "before_relaxation": {"source": "a calculated one from the Alexandria database", "space_group": "P4/mmm", "cell": {"a": 4.247, "c": 6.064}, "sites": [["Ti", "1a", 0, 0, 0], ["Ti", "1b", 0, 0, 0.5], ["Ti", "1c", 0.5, 0.5, 0], ["Co", "4i", 0, 0.5, 0.2306], ["In", "1d", 0.5, 0.5, 0.5]]}}, "notes_on_the_results": {"notes": ["The crystal lies 17 meV per atom above another structure of this formula, one built by analogy with a form of Ti₃Co₄Ga, in space group R-3m. That structure has a formation energy of −0.358 eV per atom and 13.6 Å³ per atom, and is listed with 8 atoms in its primitive cell. On its own mesh of k-points, that structure's gap is zero in r²SCAN.", "The relaxed crystal is itself among the listed phases, one from Alexandria."]}, "run_times": {"relaxation_and_ground_state": ["The learned potential PET-OMat, first guess at the structure, which DFT may not use (8 atoms): 11 s on 4 vCPUs (Intel Xeon).", "r²SCAN single point, 2 runs (8 atoms, spin-polarised): 10 s (96 k-points) and 24 s (294 k-points, light settings) on 4 vCPUs (AMD EPYC).", "r²SCAN relaxation, 4 runs (spin-polarised): from 9 s (8 atoms, 384 k-points, 6 steps) to 24 s (16 atoms, 243 k-points, 7 steps) on 16 vCPUs (AMD EPYC), summing to 70 s.", "r²SCAN single point, 11 runs: from 5 s (8 atoms, 294 k-points, light settings) to 35 s (16 atoms, 144 k-points, spin-polarised, light settings) on 4 vCPUs (AMD EPYC), summing to 2.9 min.", "r²SCAN single point, 7 runs (16 atoms, spin-polarised): from 10 s (144 k-points, light settings) to 30 s (384 k-points) on 16 vCPUs, summing to 1.9 min.", "r²SCAN single point with band energies (8 atoms, 768 k-points, bands at 193 k-points, spin-polarised): 11 s on 16 vCPUs (AMD EPYC).", "r²SCAN single point with band energies, 2 runs (8 atoms, 768 k-points, spin-polarised): 20 s (bands at 17 k-points) and 21 s (bands at 9 k-points) on 4 vCPUs (AMD EPYC).", "Together these used 70 vCPU-minutes."]}}